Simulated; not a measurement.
{"formula": "Ag5VS4F2", "space_group": "Amm2", "property": "Seebeck coefficient against doping and temperature", "of": {"carriers": "holes"}, "method": {"name": "Boltzmann equation at a constant relaxation time, on HSE06's bands with spin–orbit coupling, as our own script fitted them to its levels and r²SCAN's", "program": "The DFT code and BoltzTraP2 26.3.1", "known_error": "In our tests on 16 doped crystals with gaps under 1 eV in r²SCAN, it missed 66 measured coefficients by 20 μV/K in the median, and nine in ten by under 70."}, "notes": ["BoltzTraP2 interpolated the bands from 335 k-points that symmetry leaves distinct, and misses further points near the edges by about 2 meV.", "Each mass is that of one parabolic band with as many holes and the same conductivity or Seebeck coefficient. Those are of the holes alone, and count the undoped crystal's own among them.", "The values without an axis are for grains of all orientations side by side.", "While one sign of carrier conducts, the coefficient depends on how the relaxation time changes with energy, and not on its length. The second set of values has scattering in proportion to the density of states, which in doped crystals missed measurements by more, nearly always falling short, and sometimes had the wrong sign.", "The highest power factor is sought among the dopings of 10¹⁷ to 10²¹ per cm³ that give the coefficient the carriers' own sign, and leave the Fermi level within 0.5 eV of the gap.", "Doping only moves the Fermi level in the static crystal's bands, which is crude at 10²¹ per cm³. Phonon drag and polarons are left out, and whether the crystal can be so doped or so heated isn't calculated.", "The remaining notes are on the crystal's structure and ground state.", "r²SCAN puts Cu's and Ag's filled d levels too high, so such a compound's gap is typically 0.6 to 1.1 eV too narrow, and can close."], "caution": "Some of these results are doubtful; see the notes after them.", "values": {"net_doping_per_cm3": [1e+18, 1e+19, 1e+20, 1e+21], "seebeck_coefficient_microvolt_per_K": {"300 K": [616, 418, 225, 63], "600 K": [696, 498, 301, 121], "900 K": [609, 545, 350, 163]}, "seebeck_coefficient_with_scattering_by_density_of_states_microvolt_per_K": {"300 K": [569, 372, 185, 28], "600 K": [649, 451, 255, 76], "900 K": [424, 496, 303, 120]}, "seebeck_coefficient_by_axis_microvolt_per_K": {"a": {"300 K": [604, 406, 211, 39], "600 K": [669, 471, 273, 86], "900 K": [635, 513, 316, 129]}, "b": {"300 K": [646, 448, 254, 86], "600 K": [733, 535, 338, 153], "900 K": [571, 579, 384, 191]}, "c": {"300 K": [619, 422, 230, 73], "600 K": [706, 507, 311, 131], "900 K": [615, 554, 358, 169]}}, "conductivity_over_relaxation_time_1e18_per_ohm_m_s": {"300 K": [0.033, 0.33, 3.2, 28], "600 K": [0.029, 0.29, 2.8, 25], "900 K": [0.029, 0.25, 2.5, 22]}, "conductivity_over_relaxation_time_by_axis_1e18_per_ohm_m_s": {"a": {"300 K": [0.052, 0.52, 5.0, 34], "600 K": [0.039, 0.39, 3.8, 27], "900 K": [0.033, 0.29, 2.9, 22]}, "b": {"300 K": [0.018, 0.19, 1.9, 23], "600 K": [0.021, 0.21, 2.2, 23], "900 K": [0.027, 0.22, 2.2, 22]}, "c": {"300 K": [0.028, 0.28, 2.8, 26], "600 K": [0.026, 0.26, 2.6, 24], "900 K": [0.028, 0.24, 2.3, 22]}}, "undoped_seebeck_coefficient_microvolt_per_K": {"600 K": 4, "900 K": -19}, "undoped_seebeck_coefficient_with_scattering_by_density_of_states_microvolt_per_K": {"600 K": -479, "900 K": -320}, "undoped_seebeck_coefficient_by_axis_microvolt_per_K": {"a": {"600 K": 355, "900 K": 218}, "b": {"600 K": -309, "900 K": -198}, "c": {"600 K": -37, "900 K": -21}}, "undoped_conductivity_over_relaxation_time_1e18_per_ohm_m_s": {"600 K": 0.00025, "900 K": 0.016}, "undoped_conductivity_over_relaxation_time_by_axis_1e18_per_ohm_m_s": {"a": {"600 K": 0.00026, "900 K": 0.014}, "b": {"600 K": 0.00026, "900 K": 0.018}, "c": {"600 K": 0.00023, "900 K": 0.015}}, "undoped_carriers_of_each_sign_per_cm3": {"600 K": 4200000000000000.0, "900 K": 3e+17}, "fermi_level_below_the_valence_band_top_eV": {"300 K": [-0.12, -0.06, 0.01, 0.13], "600 K": [-0.3, -0.18, -0.05, 0.11], "900 K": [-0.49, -0.32, -0.14, 0.08]}, "conductivity_mass_in_electron_masses": {"300 K": [0.86, 0.86, 0.87, 1.0], "600 K": [0.98, 0.98, 0.99, 1.1], "900 K": [1.1, 1.1, 1.1, 1.3]}, "seebeck_mass_in_electron_masses": {"300 K": [2.6, 2.6, 2.6, 2.1], "600 K": [2.4, 2.4, 2.4, 2.3], "900 K": [2.3, 2.3, 2.3, 2.3]}, "highest_power_factor_over_relaxation_time_1e10_W_per_m_K2_s": {"300 K": 19, "600 K": 39, "900 K": 59}, "doping_at_that_power_factor_per_cm3": {"300 K": 3e+20, "600 K": 5e+20, "900 K": 1e+21}, "seebeck_coefficient_at_that_power_factor_microvolt_per_K": {"300 K": 150, "600 K": 164, "900 K": 166}, "gap_of_these_bands_eV": 1.1}, "structure": {"cell": {"a": 6.913, "b": 11.184, "c": 5.92}, "sites": [["Ag", "2a", 0, 0, 0], ["Ag", "8f", 0.2535, 0.1921, 0.4691], ["V", "2b", 0.5, 0, 0.9067], ["S", "4c", 0.2475, 0, 0.6884], ["S", "4e", 0.5, 0.1558, 0.125], ["F", "4d", 0, 0.186, 0.1928]], "relaxed_in": "r²SCAN", "starting_structure": "a calculated one, made by putting other elements into a structure from the Materials Project or the Crystallography Open Database and relaxing it with the learned potential PET-OMat"}, "ground_state": {"method": "r²SCAN", "program": "dft", "energy_above_hull_meV_per_atom": 197, "magnetic_order": "none"}, "notes_on_the_results": {"notes": ["The bands are r²SCAN's, corrected by a fit to HSE06's own levels at 50 k-points. Near the edges the fit misses a point that is left out of it by about 8 meV, on average.", "The bands have a gap of 1.10 eV, against a gap of 0.44 eV in r²SCAN with spin–orbit coupling.", "Within 0.3 eV of their top, the valence bands have maxima at a point near k = (0, 0.78, 0.36) (2 valleys, in one spin–orbit branch), at the zone-boundary point k = (0, 0.5, 0.5) (one valley, in one spin–orbit branch, 0.01 eV lower), at a point near k = (0.5, 0, 0.64) (2 valleys, 0.04 eV lower), at the zone-boundary point k = (0, 1, 0) (one valley, in one spin–orbit branch, 0.18 eV lower) and further off at other points. Here k is in the reciprocal axes of the conventional cell. Valleys with a barrier of under 15 meV between them count as one. Where the coupling parts the spins, a valley that is named for a point may lie beside it.", "The undoped crystal's own electrons and holes change the coefficient by 10 μV/K or more up to 10¹⁸ per cm³ at 900 K, and the second set's often at heavier doping and lower temperature too. Those values hang on the gap, and on giving electrons and holes the same relaxation time.", "The undoped values hang on the gap, and the coefficient above all on the assumption that electrons and holes have the same relaxation time. At 600 K the two sets disagree even in its sign, so the bands alone don't settle it. At 600 K they hold only for a perfect crystal, since a real one's defects can outnumber so few carriers. At 600 K the coefficient can be tens of μV/K off, since the sums count no state over 18 kT from the Fermi level. At 300 K the gap is too wide for the sums to give them."]}, "run_times": {"this_property": ["r²SCAN+SOC single point with band energies, 9 runs (12 atoms, 96 k-points): from 14 s (bands at 2 k-points) to 48 s (bands at 83 k-points) on 16 vCPUs (AMD EPYC), summing to 4.9 min.", "Gaussian-process model of a hybrid's correction to the bands, 4 runs: 2 to 3 s each on 4 vCPUs (AMD EPYC), summing to 10 s.", "HSE06+SOC single point with band energies, 4 runs (12 atoms, 3×3×3 k-mesh, light settings): from 2.5 min (bands at 9 k-points) to 3.5 min (bands at 12 k-points) on 16 vCPUs (AMD EPYC), summing to 12 min.", "BoltzTraP2, band interpolation and Boltzmann transport (12 atoms, 16 bands, 335 irreducible k-points): 16 s on 4 vCPUs (AMD EPYC).", "BoltzTraP2, band interpolation and search for valleys (12 atoms, 16 bands, 335 irreducible k-points): 13 s on 4 vCPUs (AMD EPYC).", "Together these used 4.5 vCPU-hours."]}}